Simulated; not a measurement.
{"formula": "CeFe3(BO3)4", "space_group": "R32", "property": "band gap", "method": {"name": "HSE06, without phonons or spin–orbit coupling", "program": "dft", "known_error": "In our tests on 44 magnetic insulators of 3d metals, HSE06 missed the measured gap, mostly an edge of absorption, by 0.7 eV on average, and was usually too wide."}, "notes": ["Whether the gap is direct is judged in the zone of the magnetic cell, which is twice as large as the crystal's primitive cell and folds its bands.", "The remaining notes are on the crystal's structure and ground state.", "r²SCAN+U can choose the wrong magnetic order, or give one to a crystal that really has none."], "values": {"band_gap_eV": 2.31, "gap_type": "indirect, but nearly direct", "least_direct_gap_eV": 2.33, "sizes_of_the_largest_moments_within_atomic_spheres_μB": {"Fe": 4.07, "Ce": 0.94}}, "structure": {"cell": {"a": 9.626, "c": 7.667}, "sites": [["Ce", "3a", 0, 0, 0], ["Fe", "9d", 0.5504, 0, 0], ["B", "3b", 0, 0, 0.5], ["B", "9e", 0.4464, 0, 0.5], ["O", "9e", 0.5897, 0, 0.5], ["O", "9e", 0.8564, 0, 0.5], ["O", "18f", 0.0257, 0.2154, 0.1865]], "relaxed_in": "r²SCAN+U (U = 1 eV on Ce and 2.5 eV on Fe)", "starting_structure": "a calculated one from the Alexandria database"}, "ground_state": {"method": "r²SCAN+U", "program": "dft", "energy_above_hull_meV_per_atom": 11, "band_gap_eV": 0.79, "magnetic_order": "antiferromagnetic"}, "run_times": {"this_property": ["HSE06 single point with band energies (40 atoms, 3×3×3 k-mesh, bands at 3 k-points, spin-polarised): 8.4 min on 16 vCPUs (AMD EPYC)."]}}